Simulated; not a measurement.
{"formula": "MnPdGe", "space_group": "P-62m", "property": "thermal expansion", "method": {"name": "the quasi-harmonic approximation to first order (Grüneisen's relation), by finite displacements in r²SCAN", "program": "The DFT code for the forces and stresses, with our own scripts for the phonons and their sums", "known_error": "In our test of r²SCAN on 24 metals, mostly elements, which left out unsettled results, the mean coefficient near 300 K was typically 10% from the measured one, and nine in ten were within 27%."}, "notes": ["Wavevectors q are in the reciprocal axes of the conventional cell.", "The remaining notes are on the crystal's structure and ground state.", "r²SCAN can give a metal moments that are too large, or that the real one lacks, and can choose the wrong order.", "r²SCAN's large moments on Mn made several metals' volumes over 5% too large in our tests."], "caution": "Some of these results are doubtful; see the notes after them.", "structure": {"cell": {"a": 6.617, "c": 3.653}, "sites": [["Mn", "3f", 0.4112, 0, 0], ["Pd", "3g", 0.7396, 0, 0.5], ["Ge", "1a", 0, 0, 0], ["Ge", "2d", "1/3", "2/3", 0.5]], "relaxed_in": "r²SCAN", "starting_structure": "a measured one from the Crystallography Open Database"}, "values": {"mean_linear_expansion_at_300_K_1e-6_per_K": null}, "ground_state": {"method": "r²SCAN", "program": "dft", "energy_above_hull_meV_per_atom": 0, "magnetic_order": "ferromagnetic"}, "notes_on_the_results": {"notes": ["The expansion isn't settled, since its modes vary too much over the zone: a set of wavevectors and a finer one give mean linear coefficients of 13.8 and 14.4 × 10⁻⁶/K, and differ by up to 13.1 along an axis. The numbers that follow may be far off, and aren't counted as results. The phonons are frozen waves at 4 special wavevectors, in supercells of up to 54 atoms, with the crystal pulled and pushed by up to 0.8%. As a check, a set that samples the zone more coarsely (2 special wavevectors, in supercells of up to 18 atoms) gives a mean coefficient of 13.8 × 10⁻⁶/K and a mean Grüneisen parameter of 1.83, both at 300 K. Along an axis the two sets' coefficients differ by up to 13.1 × 10⁻⁶/K. Both sets were chosen from the lattice alone, since none of the learned potentials could guide the choice.", "At 300 K the mean linear coefficient is 14.4 × 10⁻⁶/K: 27.5 across c and −11.7 along c. The mean coefficient is 10.2 at 100 K, 13.6 at 200 K, 14.8 at 400 K and 14.9 at 500 K. By 700 K its length along an axis has changed by over 1.7%, beyond which this first-order theory isn't trusted. At face value, and if the crystal stays solid, it gives 15.1 at 700 K, 15.3 at 1000 K, 15.4 at 1300 K and an average of 15.0 from 300 to 1000 K, which isn't counted as a result. The modes and the stiffness are kept as at 0 K, so above 300 K a real crystal's coefficient usually rises further than these do.", "At 300 K the coefficient is the mean Grüneisen parameter, 1.91, times the heat capacity, 2.59 J/(K cm³), over three times the bulk modulus, 114.4 GPa by Reuss's bound, all at the volume that zero-point motion gives at 0 K. The first two multiply to the thermal pressure coefficient, by which the pressure rises at fixed volume: 4.94 MPa/K. The full quasi-harmonic approximation, which lets the crystal soften as it swells, runs away by 300 K. Here the full approximation takes each frequency as a straight line in the strain. In our test on seven cubic crystals, a fifth to a third of its rise over the first-order value came from that simplification.", "The lowest third of the modes, at 77 cm⁻¹ on average and with 52% of their kinetic energy on Pd, have a Grüneisen parameter of 1.44, and add 3.7 × 10⁻⁶/K to the mean coefficient. For the middle third (140 cm⁻¹, 60% on Mn) those are 2.36 and 5.9, and for the highest (215 cm⁻¹, 61% on Ge) 1.98 and 4.7. In the coarser set of wavevectors the parameters differ from these by up to 0.27, and the frequencies by up to 2%. The electrons add 0.1 × 10⁻⁶/K to the mean coefficient. Modes with a negative Grüneisen parameter cancel 5% of what the rest adds. In the coarser set that share is 9%.", "If the cell were held, the thermal pressure would grow by 6.77 across c and 3.93 along c, in MPa/K. The compliances that turn that into strain, at the volume of 0 K, are S₁₁ + S₁₂ = 7.52, S₁₃ = −5.96 and S₃₃ = 17.5 per TPa.", "Zero-point motion changes the static crystal's volume by +0.50%, and warming to 300 K by a further +0.93%, which makes 15.61 Å³ per atom. That takes the bulk modulus from the static crystal's 115.7 GPa to 111.3. The heat capacity at 300 K is 24.1 J/(K·mol of atoms) at constant volume, and 24.7 at constant pressure. Of each, 0.3 is the electrons'.", "The calculated modes' frequencies follow, in cm⁻¹ at the volume of 0 K, with each one's Grüneisen parameter under an even pressure in brackets. At q = (0, 0, 1/6), which stands for 16.7% of the zone: 2 × 33 (4.15), 57 (1.83), 2 × 69 (−0.11), 2 × 95 (2.80), 97 (1.78), 106 (0.85), 2 × 116 (2.49), 127 (2.27), 132 (2.06), 2 × 145 (2.86), 2 × 150 (2.50), 162 (2.08), 177 (1.97), 191 (1.88), 2 × 201 (2.34), 2 × 227 (1.83), 2 × 234 (1.85), 249 (1.81). At q = (1/2, 0, 1/6), which stands for 50.0% of the zone: 52 (1.62), 55 (1.78), 61 (1.57), 66 (2.31), 74 (1.32), 83 (2.74), 99 (1.71), 99 (1.50), 122 (2.14), 122 (2.18), 129 (2.28), 130 (1.37), 130 (2.36), 141 (2.76), 143 (2.15), 145 (2.71), 148 (2.36), 165 (2.30), 171 (1.89), 181 (1.91), 198 (2.19), 200 (2.26), 227 (1.92), 229 (1.76), 230 (1.74), 232 (1.90), 250 (1.82). At A, which stands for 8.3% of the zone: 2 × 30 (−2.90), 69 (0.89), 2 × 70 (3.91), 2 × 117 (1.89), 121 (2.56), 122 (1.70), 2 × 126 (2.53), 131 (2.40), 2 × 131 (3.12), 134 (0.82), 2 × 136 (2.22), 156 (2.50), 177 (2.65), 185 (1.88), 2 × 205 (2.52), 2 × 218 (1.88), 2 × 244 (1.94), 266 (1.84). At L, which stands for 25.0% of the zone: 21 (−3.05), 29 (−6.50), 72 (2.47), 82 (1.25), 86 (1.92), 89 (1.61), 96 (1.60), 103 (1.86), 106 (1.25), 124 (2.58), 131 (1.50), 134 (3.07), 135 (2.13), 139 (2.79), 143 (2.24), 163 (3.04), 164 (2.53), 167 (2.65), 173 (2.14), 176 (1.98), 197 (2.41), 203 (2.51), 222 (1.88), 228 (1.95), 235 (1.65), 239 (1.88), 266 (1.95).", "In DFT the crystal has no imaginary mode at the wavevectors that were calculated for these numbers, at the volume that it has at rest. The electrons are smeared by 0.25 eV, which can hide an instability that comes from states near the Fermi level. But in the learned potential PET-OMat, which relaxes the structure in place of DFT, the crystal has modes that are very soft or change very steeply with strain. If it has a very soft mode after all, so few wavevectors miss what that adds. In a metal the axes are much less sure than their mean. Left out are defects, melting and other changes of phase, and any anharmonicity beyond the modes' shift with strain. The spins are held in their order of 0 K at every temperature, so the change of volume as that order is lost, as in Invar, is left out too, as is their heat capacity. Heat's excitation of an ion's low-lying d or f levels isn't calculated, so where such levels are unequally filled the axes can be far off.", "A separate calculation of its harmonic spectrum, by frozen waves, found no imaginary mode at its own wavevectors."]}, "run_times": {"this_property": ["The learned potential PET-OMat, relaxation, and quasi-harmonic phonons in supercells (9-atom unit cell): 2.1 min on 4 vCPUs (AMD EPYC).", "r²SCAN single point, 14 runs (9 atoms, 588 k-points, spin-polarised): 42 to 67 s each on 4 vCPUs (AMD EPYC), summing to 13 min.", "r²SCAN single point, 124 runs (spin-polarised): from 35 s (18 atoms, 100 k-points) to 6.6 min (54 atoms, 45 k-points) on 16 vCPUs (AMD EPYC), summing to 4.4 h.", "Together these used 71 vCPU-hours."]}}